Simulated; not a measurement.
{"formula": "Bi2S3", "space_group": "Pnma", "property": "the gap in a hybrid whose exact exchange follows the crystal's screening at every distance", "method": {"name": "a range-separated dielectric-dependent hybrid, starting from the crystal as relaxed in r²SCAN+rVV10", "program": "dft", "run_in": "DD-RSH-CAM with spin–orbit coupling", "in_general": "DD-RSH-CAM (Chen et al., 2018, Phys. Rev. Materials 2, 073803) has full exact exchange at short range, and at long range a share 1/ε∞, by r²SCAN. Elements beyond Ni bring spin–orbit coupling, except beside some lanthanides. Zero-point motion is omitted. On 37 semiconductors without O or Cu, at measured cells, its mean error was 0.16 eV, and plain HSE06's 0.22. Many oxides' gaps are 0.5 to 1 eV too wide. The DFT code gives the permittivity, the screening and the levels. Our own scripts fit the range, and find the band edges, taking levels between the k-mesh's points from a like hybrid of shorter range."}, "structure": {"cell": {"a": 11.361, "b": 3.987, "c": 11.076}, "sites": [["Bi", "4c", 0.0132, 0.25, 0.1742], ["Bi", "4c", 0.3393, 0.25, 0.9672], ["S", "4c", 0.0491, 0.25, 0.6286], ["S", "4c", 0.2141, 0.25, 0.3067], ["S", "4c", 0.3784, 0.25, 0.5573]], "relaxed_in": "r²SCAN+rVV10", "starting_structure": "a measured one from the Crystallography Open Database"}, "values": {"band_gap_by_DD-RSH-CAM_in_eV": 1.49, "excess_of_the_least_direct_gap_over_the_band_gap_by_DD-RSH-CAM_in_eV": 0.02, "electronic_permittivity_by_r²SCAN": 11.89, "inverse_range_of_the_screening_in_Å⁻¹": 1.22}, "notes_on_the_results": {"notes": ["The DFT code calculated the crystal as relaxed in r²SCAN+rVV10, with no atom moved, and made its orbitals self-consistent in the dielectric-dependent hybrid DD-RSH-CAM. Here its share of exact exchange falls from 100% at short range to 8.4% at long range, and the rest is PBE's. The share is half way down when two electrons are 0.39 Å apart.", "The share at long range is the inverse of the electronic permittivity, which by perturbation theory in r²SCAN is 11.9, the mean of the principal values 9.6, 12.9 and 13.1.", "The inverse range, μ = 1.22 Å⁻¹, is fitted to the screening, as calculated at 1154 wavevectors in the random-phase approximation on r²SCAN's bands.", "Band gap in DD-RSH-CAM, with spin–orbit coupling: 1.49 eV, indirect, from a point near k = (0.33, 0, 0) to a point near k = (0, 0, 0.15). At their nearest, the two edges' k-points lie 0.20 Å⁻¹ apart. The least direct gap is 1.51 eV, at a point near k = (0, 0, 0.18). Without the coupling the band gap is 1.93 eV. The change that the coupling makes was found on a coarser k-mesh. Here k is in the reciprocal axes of the conventional cell."]}, "run_times": {"this_calculation": ["r²SCAN DFPT permittivity and Born charges with their ground state (20 atoms, 32 k-points, 160-point k-mesh for the field's response in a reduced basis): 20 min on 16 vCPUs (Intel Xeon).", "RPA@r²SCAN dielectric matrix at one q-point with its ground state (20 atoms, 2 k-points, 2,093 empty bands, 100 eV screening cutoff): 75 s on 16 vCPUs (Intel Xeon).", "DD-RSH-CAM single point (20 atoms, 24 k-points): 1.9 min on 32 vCPUs (AMD EPYC).", "DD-RSH-CAM single point (20 atoms, 12 k-points): 59 s on 16 vCPUs (AMD EPYC).", "DD-RSH-CAM's screened stand-in single point with band energies (20 atoms, 24 k-points, bands at 8 k-points): 1.9 min on 32 vCPUs (AMD EPYC).", "DD-RSH-CAM's screened stand-in single point with band energies (20 atoms, 12 k-points, bands at 8 k-points): 2.2 min on 16 vCPUs (AMD EPYC).", "r²SCAN+SOC single point with band energies (20 atoms, 12 k-points, with a search for the band edges over many further k-points): 24 min on 16 vCPUs (Intel Xeon).", "DD-RSH-CAM+SOC single point (20 atoms, 12 k-points): 38 min on 16 vCPUs (Intel Xeon).", "DD-RSH-CAM's screened stand-in+SOC single point with band energies (20 atoms, 12 k-points, bands at 3 k-points): 52 min on 32 vCPUs (AMD EPYC).", "Together these used 53 vCPU-hours."]}}